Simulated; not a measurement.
{"formula": "WP2", "space_group": "Cmc2_1", "property": "orbital make-up of the electronic states", "method": {"name": "r²SCAN, with Löwdin's projections of the states", "program": "our DFT code", "known_error": "In our tests on 61 crystals, our DFT code and VASP agreed within 0.05 eV on a centre and 1 point on a share nine times in ten, but another choice of orbitals often changes a share by 10 to 60% of itself, and typically moves a centre by 0.1 eV, or by 0.3 for an early metal's d and 0.7 for a metal's p."}, "notes": ["Our DFT code projects the states on free atoms' orbitals, made orthogonal by Löwdin's method, and our own script averages over energy, so counts and shares are approximate.", "A shell's centre is the mean energy of the middle 80% of its filled states, over all its element's atoms, and its marks are the means around their 10% and 90% points. Its count includes its share of the bonds, so a formally empty shell has one too.", "Energies are from the Fermi level, and states are counted down to −17 eV. A shell may have gaps between its marks, so its centre is a mean and needn't be a level. Weight in a distant band can pull a mark far out, and the centre too.", "Densities of states are of both spins, and are converged to about 5%, except beside narrow peaks and in dips. Those at the Fermi level are averaged over about 0.1 eV, so beside a steep edge they take in its tail.", "The rest of the states lies in shells that aren't named, such as most elements' outer s, or in no orbital, as between the atoms. Most metals' empty p shells aren't projected on, so their neighbours' counts and shares take in part of that weight.", "These states are calculated without spin–orbit coupling, which would split W 5d.", "The remaining notes are on the crystal's structure and ground state.", "A real form can lie above another if it is made at high pressure or temperature. DFT can also misrank two forms, as r²SCAN puts rutile above anatase, and hcp Co above bcc."], "structure": {"cell": {"a": 3.184, "b": 11.17, "c": 4.99}, "sites": [["W", "4a", 0, 0.0934, 0], ["P", "4a", 0, 0.2994, 0.1986], ["P", "4a", 0, 0.4308, 0.8815]], "relaxed_in": "r²SCAN", "starting_structure": "a measured one from the Crystallography Open Database"}, "values": {"filled_shells": {"W 5d": {"electrons_per_atom": 5.2, "centre_eV": -3.48, "lower_mark_eV": -8.4, "upper_mark_eV": -0.9}, "P 3p": {"electrons_per_atom": 3.4, "centre_eV": -4.87, "lower_mark_eV": -9.5, "upper_mark_eV": -2.1}}, "states_at_the_fermi_level_per_eV_per_atom": 0.18, "mean_states_per_eV_per_atom_in_ranges_from_the_fermi_level": {"−1.5 to 0 eV": 0.37, "−0.3 to 0 eV": 0.18, "0 to 0.3 eV": 0.13, "0 to 1.5 eV": 0.28}, "shares_at_the_fermi_level_percent": {"W 5d": 71, "P 3p": 19, "the rest": 10}, "states_at_the_fermi_level_per_eV_per_atom_of_its_element": {"W 5d": 0.38, "P 3p": 0.049}}, "ground_state": {"method": "r²SCAN", "program": "our DFT code", "energy_above_hull_meV_per_atom": 15, "magnetic_order": "none"}, "notes_on_the_results": {"notes": ["Within 1.5 eV of the Fermi level the density of states, per eV and atom and averaged over about 0.1 eV, is highest (0.61) at −1.05 eV. Within 1.5 eV of the Fermi level it is lowest (0.094) at +0.25 eV.", "The remaining notes are on the crystal's structure and ground state.", "The crystal lies 15 meV per atom above another structure of this formula, one from our own calculations in space group P-6m2."]}, "run_times": {"this_property": ["Our DFT code, r²SCAN single point with density of states (6 atoms, 1,008 k-points, 5,733-point k-mesh for the density of states): 20 s on 16 vCPUs (AMD EPYC)."]}}